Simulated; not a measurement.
{"formula": "TlPb8O4Br9", "space_group": "P4/n", "property": "effective masses", "method": {"name": "r²SCAN+rVV10 without spin–orbit coupling or phonons, as the bare bands' conductivity masses, averaged over each edge's carriers at 300 K", "program": "The DFT code and BoltzTraP2 26.3.1"}, "notes": ["A carrier's mass is the harmonic mean over directions.", "The distance to the next band is the least at one k-point, among the states within 0.1 eV of the edge.", "Spin–orbit coupling on its heavy atoms can change the masses markedly.", "Coordinates of k are in the reciprocal axes of the conventional cell.", "The remaining notes are on the crystal's structure and ground state.", "The gap in r²SCAN+rVV10 is typically 20 to 30% too narrow, by our tests.", "With spin–orbit coupling a gap in r²SCAN+rVV10 is usually too narrow, so it needn't be nearer the real one than the gap without."], "caution": "Some of these results are doubtful; see the notes after them.", "values": {"electron_mass_mₑ": 0.85, "electron_masses_by_direction_mₑ": {"in the ab plane": 0.84, "along c": 0.86}, "electron_density_of_states_mass_mₑ": 1.7, "effective_density_of_conduction_states_at_300_K_per_cm3": 5.6e+19, "conduction_bottom_at": "near k = (0.11, 0.22, 0)", "distance_to_the_next_conduction_band_eV": 0.0, "hole_mass_mₑ": 3.6, "hole_masses_by_direction_mₑ": {"in the ab plane": 4.2, "along c": 2.8}, "hole_density_of_states_mass_mₑ": 3.8, "effective_density_of_valence_states_at_300_K_per_cm3": 1.9e+20, "valence_top_at": "Γ", "distance_to_the_next_valence_band_eV": 0.0}, "structure": {"origin_choice": 2, "cell": {"a": 12.287, "c": 8.18}, "sites": [["Tl", "2c", 0.25, 0.25, 0.3314], ["Pb", "8g", 0.017, 0.6693, 0.1737], ["Pb", "8g", 0.1098, 0.694, 0.6464], ["O", "8g", 0.1418, 0.7038, 0.3712], ["Br", "2a", 0.25, 0.75, 0], ["Br", "8g", 0.0402, 0.1308, 0.1156], ["Br", "8g", 0.0685, 0.1301, 0.5922]], "relaxed_in": "r²SCAN+rVV10", "starting_structure": "a calculated one from the Materials Project"}, "ground_state": {"method": "r²SCAN+rVV10", "program": "dft", "energy_above_hull_meV_per_atom": 0, "magnetic_order": "none"}, "notes_on_the_results": {"notes": ["With spin–orbit coupling the conduction bottom is at Γ, so the electrons' masses may differ from these.", "The remaining notes are on the crystal's structure and ground state.", "The ground state's band edges weren't searched for again with spin–orbit coupling, so its gap with that may be too wide."], "on_the_method": {"known_error": "We have no test on bands as narrow as its holes', whose masses depend strongly on the functional, and whose real carriers often hop as small polarons."}}, "run_times": {"this_property": ["r²SCAN+rVV10 single point with band energies, 7 runs (44 atoms, 8 k-points): from 10 s (bands at 1 k-point) to 2.8 min (bands at 320 k-points) on 16 vCPUs (AMD EPYC), summing to 10 min.", "BoltzTraP2, band interpolation and Boltzmann transport (44 atoms, 18 bands, 510 irreducible k-points): 11 s on 4 vCPUs (AMD EPYC).", "Together these used 2.7 vCPU-hours."]}}